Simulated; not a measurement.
{"material": "amorphous As₃₉Ge₃₀Te₃₁", "family": "selector and phase-change alloys", "design": {"base": "Ge", "second": "As", "second_percent": 39, "third": "Te", "third_percent": 31, "fourth": null, "fourth_percent": 0}, "nominal_atomic_percent": {"As": 39.0, "Ge": 30.0, "Te": 31.0}, "method": "One cell of this glass, which learned potentials quenched from the melt and DFT then relaxed. One cell's values scatter about the glass's. The melts were cooled under a load, which was chosen to bring six trial glasses near their measured densities. So fast a quench leaves more disorder than a real glass has, and the composition may really crystallise or unmix. VASP then calculated the cells in r²SCAN+rVV10 at one k-point, without spin. A cell counts as relaxed if no force is over 0.15 eV/Å. A learned potential proposes how the ions follow a strain or a field, and directions in which it slides are pinned. That can leave one cell's modulus a fifth too high. The moduli are Voigt's averages, an upper bound. Neighbours are counted within 0.4 Å of the sum of their covalent radii but not across four-membered rings, and their means are over the atoms. The mean bond length averages each kind of bond's median. The formation energy is from the elements' crystals and molecules, whose runs had their own cutoff and k-meshes, with no correction. The electrons' responses are plain r²SCAN's. The spectrum is of independent electrons on a finer mesh, with the empty bands raised by HSE06's shift. Tauc's line is fitted where α is 100,000 to 400,000 per cm. The index is at 1550 nm, from that spectrum alone. The index leaves out the defects' absorption, below the Tauc gap or under 0.25 eV in r²SCAN. A nearly gapless cell's index can be a fifth from the others'.", "check_against_measurements": {"summary": "Against measurements on chalcogenide films and glasses, this method's mean error, and its root-mean-square error in a change, were: density 3% low and 4% (32 cases, and 1 with no value); Young's modulus 14% low and 20% (32 cases); index 7% high and 11% (18 cases); dielectric constant κ 4% high and 24% (8 cases, and 2 with no value); Tauc gap 22% low and 29% (27 cases). Over amorphous materials of all sorts, they were 1% high and 2% for 50 bond lengths, and 1% high and 13% for 53 coordination numbers. Between like materials the Tauc gap did no better than predicting no change. There were too few cases to judge dielectric constant κ. No formation energy or thermal conductivity was compared.", "properties": {"density": {"bar": "met", "least_change_taken_as_resolved": "10%"}, "Young's modulus": {"bar": "missed, with an error in a change of 20%, against a bar of 13% and 44% for predicting no change", "least_change_taken_as_resolved": "22%"}, "refractive index": {"bar": "missed, with an error in a change of 11%, against a bar of 3.5% and 22% for predicting no change", "least_change_taken_as_resolved": "13%"}, "mean bond length": {"bar": "missed, with an error in a change of 2.7% among films, against a bar of 2% and 22% for predicting no change", "least_change_taken_as_resolved": "4%"}, "mean coordination number": {"bar": "missed, with an error in a change of 13% (15% among films), against a bar of 10% and 69% for predicting no change", "least_change_taken_as_resolved": "17%"}}, "failed": {"Tauc gap, between like materials": "an error in a change of 29%, against a bar of 9% and 24% for predicting no change"}}, "atoms_in_the_cell": {"As": 38, "Ge": 29, "Te": 30}, "density_g_per_cm3": 5.21, "youngs_modulus_gpa": 31.56, "mean_coordination": 3.031, "mean_bond_length_angstrom": 2.563, "formation_energy_ev_per_atom": 0.081, "refractive_index": 4.464, "tauc_gap_ev": 0.377, "bulk_modulus_gpa": 23.135, "shear_modulus_gpa": 12.4, "hse06_gap_between_levels_at_gamma_ev": 0.583, "failures": ["It gave no response to a field. The electrons didn't reach self-consistency."], "structure_from_the_learned_potential": {"cubic_cell_side_angstrom": 14.169, "positions_angstrom": {"As": [[1.352, 12.534, 9.693], [8.671, 1.642, 9.379], [1.041, 1.864, 9.458], [14.145, 11.795, 12.78], [13.414, 9.802, 2.235], [11.366, 7.008, 13.528], [3.904, 6.145, 12.731], [11.519, 10.486, 6.675], [7.82, 2.792, 11.409], [11.26, 10.319, 13.685], [3.81, 10.831, 12.297], [10.647, 6.701, 5.186], [9.204, 13.337, 7.204], [9.373, 14.083, 3.602], [3.671, 9.213, 6.208], [11.709, 3.775, 7.638], [2.795, 9.378, 13.996], [2.138, 12.656, 12.024], [1.58, 0.962, 0.135], [11.232, 1.904, 13.592], [6.834, 14.039, 7.25], [6.028, 6.332, 4.813], [6.291, 6.89, 9.971], [12.477, 2.027, 11.406], [6.375, 5.954, 12.304], [10.937, 7.18, 1.811], [7.861, 2.099, 1.139], [9.999, 8.727, 12.316], [8.465, 11.662, 8.906], [5.185, 11.081, 9.234], [9.887, 5.415, 0.432], [1.132, 10.115, 9.256], [12.095, 13.888, 0.145], [6.861, 8.085, 13.395], [6.175, 12.55, 5.348], [9.532, 9.909, 5.222], [8.408, 13.219, 12.627], [7.446, 14.009, 2.04]], "Ge": [[14.036, 9.769, 11.362], [1.295, 4.025, 10.569], [3.892, 7.208, 10.479], [3.993, 4.29, 7.74], [5.614, 10.546, 6.855], [5.931, 0.545, 3.893], [10.784, 12.541, 12.741], [13.803, 1.564, 3.842], [12.743, 5.235, 4.757], [3.893, 1.018, 0.991], [8.194, 7.3, 1.253], [10.78, 2.883, 9.737], [5.111, 7.717, 0.951], [3.627, 12.946, 8.849], [13.719, 2.357, 7.548], [12.36, 3.935, 1.004], [4.653, 8.272, 4.19], [0.919, 10.804, 0.649], [3.353, 9.652, 10.193], [10.807, 10.828, 9.024], [8.89, 1.407, 13.165], [9.091, 13.593, 10.304], [3.215, 1.974, 8.348], [10.659, 1.873, 6.196], [0.883, 9.076, 3.964], [11.917, 8.061, 6.829], [11.732, 9.087, 10.589], [10.796, 12.841, 2.037], [8.634, 12.221, 5.094]], "Te": [[0.867, 7.878, 12.906], [6.096, 9.698, 2.589], [3.7, 5.175, 5.301], [12.79, 12.017, 3.538], [4.365, 12.645, 1.4], [12.097, 6.934, 9.211], [13.296, 4.499, 11.997], [7.045, 2.036, 5.774], [9.478, 4.8, 10.929], [0.842, 3.369, 5.506], [4.614, 0.794, 10.225], [2.161, 5.961, 8.861], [0.182, 7.554, 5.996], [0.841, 2.991, 1.607], [9.163, 5.25, 6.565], [3.868, 2.019, 3.355], [11.794, 13.088, 10.249], [11.435, 2.947, 3.596], [7.666, 8.889, 6.842], [9.418, 10.73, 1.313], [6.36, 4.59, 8.729], [3.404, 3.648, 12.001], [12.843, 0.131, 6.564], [3.184, 0.047, 6.558], [2.208, 11.061, 5.05], [5.692, 2.269, 13.803], [13.453, 6.205, 2.311], [6.399, 5.483, 2.309], [2.557, 7.448, 2.788], [1.625, 13.036, 1.99]]}}, "structure_relaxed_by_dft": {"cubic_cell_side_angstrom": 14.093, "positions_angstrom": {"As": [[1.299, 12.407, 9.581], [8.532, 1.663, 9.309], [1.01, 1.871, 9.326], [14.017, 11.593, 12.74], [13.325, 9.526, 2.302], [11.1, 7.065, 13.572], [4.214, 6.216, 12.798], [11.561, 10.418, 6.612], [7.713, 2.875, 11.317], [11.037, 10.242, 13.557], [3.734, 10.864, 12.25], [10.658, 6.627, 5.037], [9.094, 13.356, 7.127], [9.292, 14.087, 3.589], [3.817, 8.951, 6.343], [11.566, 3.668, 7.474], [2.723, 9.374, 13.906], [2.001, 12.619, 11.95], [1.583, 1.3, 13.689], [11.14, 1.979, 13.489], [6.655, 13.89, 7.127], [6.152, 6.135, 4.847], [6.488, 6.98, 10.044], [12.412, 2.098, 11.315], [6.684, 6.13, 12.42], [10.372, 7.285, 1.864], [7.747, 2.161, 1.172], [9.693, 8.682, 12.192], [8.448, 11.625, 8.839], [5.198, 11.033, 9.225], [9.727, 5.348, 0.526], [1.171, 10.0, 9.186], [12.095, 13.921, 0.128], [7.059, 8.368, 13.454], [6.084, 12.267, 5.221], [9.528, 9.855, 5.233], [8.372, 13.185, 12.584], [7.356, 14.027, 2.059]], "Ge": [[13.969, 9.58, 11.281], [1.297, 3.931, 10.629], [4.093, 7.274, 10.618], [4.081, 4.291, 7.775], [5.775, 10.367, 6.903], [5.645, 0.51, 3.872], [10.76, 12.521, 12.653], [13.872, 1.502, 3.475], [12.769, 5.172, 4.609], [3.716, 0.916, 0.846], [7.841, 7.683, 1.635], [10.668, 2.859, 9.634], [4.825, 7.939, 0.612], [3.603, 12.852, 8.757], [13.667, 2.314, 7.338], [11.94, 4.092, 1.122], [4.789, 8.108, 4.267], [0.844, 10.718, 0.774], [3.394, 9.609, 10.163], [10.767, 10.725, 8.957], [8.778, 1.463, 13.088], [9.031, 13.561, 10.264], [3.238, 1.986, 8.326], [10.624, 1.603, 6.102], [1.045, 8.942, 3.949], [11.911, 7.974, 6.724], [11.628, 8.968, 10.566], [10.755, 12.862, 2.018], [8.56, 12.152, 5.066]], "Te": [[1.029, 7.714, 12.758], [6.296, 9.684, 2.809], [3.758, 5.08, 5.317], [12.726, 11.857, 3.489], [4.264, 12.51, 1.41], [11.984, 6.838, 9.083], [13.124, 4.571, 11.785], [6.808, 2.042, 5.773], [9.473, 4.817, 10.848], [0.876, 3.319, 5.301], [4.608, 0.735, 10.176], [2.302, 5.904, 9.073], [0.297, 7.397, 5.963], [0.684, 3.027, 1.36], [9.23, 5.095, 6.391], [3.692, 2.19, 3.107], [11.723, 13.052, 10.159], [11.409, 2.779, 3.532], [7.882, 8.754, 7.016], [9.222, 10.884, 1.206], [6.47, 4.728, 8.682], [2.91, 3.474, 12.618], [12.85, 14.069, 6.539], [3.097, 0.095, 6.512], [2.562, 10.845, 4.962], [5.659, 2.135, 13.632], [13.391, 6.21, 2.217], [6.431, 5.484, 2.28], [2.734, 7.283, 2.75], [1.584, 12.75, 2.278]]}}, "run_times": ["melt and quench on a learned NEP in LAMMPS, and an anneal on PET-MAD-S 1.6, 6 runs (97 to 103 atoms): 787 to 940 s each on 4 vCPUs (Intel Xeon).", "r²SCAN+rVV10 relaxation in VASP, 6 runs (97 to 103 atoms): 391 to 765 s each on 16 vCPUs (AMD EPYC, Intel Xeon).", "r²SCAN response to a field in VASP, 3 runs (97 to 103 atoms): 1,780 to 2,891 s each on 16 vCPUs (AMD EPYC, Intel Xeon).", "r²SCAN+rVV10 force constants in VASP, 3 runs (97 to 103 atoms): 829 to 911 s each on 16 vCPUs (AMD EPYC).", "r²SCAN+rVV10 elastic constants in VASP, 6 runs (97 to 103 atoms): 825 to 1,543 s each on 16 vCPUs (AMD EPYC, Intel Xeon).", "HSE06 levels in VASP, 4 runs (97 to 103 atoms): 139 to 246 s each on 16 vCPUs (AMD EPYC, Intel Xeon).", "r²SCAN optical spectrum in VASP, 4 runs (97 to 103 atoms): 341 to 645 s each on 16 vCPUs (AMD EPYC, Intel Xeon).", "r²SCAN response to a field in VASP, with no result: 8,187 s on 16 vCPUs (AMD EPYC)."]}